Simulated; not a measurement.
{"formula": "CsAuCl3", "space_group": "I4/mmm", "property": "relaxed structure and ground state", "method": {"name": "rev-vdW-DF2", "program": "VASP 6.6.1", "in_general": "The crystal is relaxed with density functional theory in VASP, a plane-wave PAW code, using rev-vdW-DF2, a nonlocal van der Waals functional, with spin. DFT starts from a learned potential's guess (PET-MAD or PET-OMat) where that lies near the starting structure, and from the starting structure too where the guess goes far. A few collinear magnetic orders are tried wherever a moment survives, and the relaxation keeps the starting symmetry unless such an order lowers it. All this is at 0 K, for perfectly ordered crystals, without zero-point energy, spin–orbit coupling or a Hubbard U. VASP gives the energies, forces and stresses, and our own optimiser moves the atoms and the cell, with the stress corrected for the finite cutoff."}, "values": {"volume_Å3_per_atom": 29.67, "density_g_per_cm3": 4.88, "formation_energy_eV_per_atom": -1.211, "band_gap_eV": 0.5, "least_direct_gap_eV": 0.53, "magnetic_order": "none"}, "structure": {"cell": {"a": 7.387, "c": 10.873}, "sites": [["Cs", "4d", 0, 0.5, 0.25], ["Au", "2a", 0, 0, 0], ["Au", "2b", 0, 0, 0.5], ["Cl", "4e", 0, 0, 0.2137], ["Cl", "8h", 0.2743, 0.2743, 0]], "relaxed_in": "rev-vdW-DF2", "starting_structure": "a measured one from the Crystallography Open Database", "before_relaxation": {"space_group": "I4/mmm", "cell": {"a": 7.49, "c": 10.87}, "sites": [["Cs", "4d", 0, 0.5, 0.25], ["Au", "2a", 0, 0, 0], ["Au", "2b", 0, 0, 0.5], ["Cl", "4e", 0, 0, 0.212], ["Cl", "8h", 0.272, 0.272, 0]]}}, "measured": ["Measured at an unlisted temperature: a = 7.490 Å and c = 10.870 Å (Elliott and Pauling, Journal of the American Chemical Society, 1938; COD 1010201). Cells that old were often given in kX units, and so may be 0.2% too short. The relaxed volume is 2.7% smaller. In the measured cell, the relaxed fractional coordinates put every atom within 0.03 Å of its measured place."], "notes_on_the_results": {"notes": ["Relaxed CsAuCl₃: space group I4/mmm, 10 atoms in the primitive cell, 29.67 Å³ per atom, 4.88 g/cm³", "Neighbours: Cs has 12 Cl (4 at 3.71 and 8 at 3.78 Å) [CsCl₁₂ cuboctahedron]. Au1 has 6 Cl (2 at 2.32 and 4 at 2.87 Å, the nearest two 180° apart). Au2 has 6 Cl (4 at 2.36 and 2 at 3.11 Å) [AuCl₄ square]. Cl1 has 2 Au at 2.32 and 3.11 Å (180° apart) and 4 Cs at 3.71 Å. Cl2 has 2 Au at 2.36 and 2.87 Å (180° apart) and 4 Cs at 3.78 Å.", "Formation energy: −1.211 eV per atom, from bcc Cs (space group Im-3m), fcc Au (space group Fm-3m) and Cl₂ molecules.", "Magnetism: no moments survive from a start with parallel spins.", "Band gap (rev-vdW-DF2): 0.50 eV, indirect, from a point near k = (0.4, 0, 0) to a point near k = (0.49, 0, 0). At their nearest, the two edges' k-points lie 0.08 Å⁻¹ apart. The least direct gap is 0.53 eV, at a point near k = (0.47, 0, 0). Here k is in the reciprocal axes of the conventional cell."]}, "run_times": {"this_calculation": ["VASP, rev-vdW-DF2 single point, 3 runs (10 atoms): from 68 s (16 k-points, spin-polarised, light settings) to 89 s (4×4×4 k-mesh) on 16 vCPUs (AMD EPYC), summing to 3.8 min.", "The learned potential PET-OMat, finite-difference Hessian to precondition DFT's relaxation (10 atoms): 11 s on 4 vCPUs (Intel Xeon).", "VASP, rev-vdW-DF2 relaxation (10 atoms, 3×3×3 k-mesh, 3 steps): 2.2 min on 16 vCPUs (AMD EPYC).", "VASP, rev-vdW-DF2 single point with band energies (10 atoms, 75 k-points, bands at 83 k-points): 3.3 min on 16 vCPUs (AMD EPYC).", "Together these used 2.5 vCPU-hours."]}}